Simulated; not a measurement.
{"formula": "SnTe", "space_group": "R3m", "property": "band gap", "method": {"name": "HSE06, without phonons or spin–orbit coupling, but for the values that name the coupling", "program": "dft"}, "notes": ["The change that spin–orbit coupling makes to the gap is from HSE06 made self-consistent with it.", "The gap with the coupling is the one to compare with measurement.", "In our tests on 16 gaps under 4 eV, HSE06 with the coupling was 0.2 eV narrower than measured on average, and it can be 1 eV narrower in an ionic crystal.", "Coordinates of k are in the reciprocal axes of the conventional cell.", "The remaining notes are on the crystal's structure and ground state.", "The ground state's two gaps alone don't show whether spin–orbit coupling has inverted the bands."], "caution": "Some of these results are doubtful; see the notes after them.", "structure": {"cell": {"a": 4.469, "c": 11.078}, "sites": [["Sn", "3a", 0, 0, 0], ["Te", "3a", 0, 0, 0.4852]], "relaxed_in": "r²SCAN+rVV10", "starting_structure": "a calculated one from the Open Quantum Materials Database"}, "values": {"band_gap_eV": 0.34, "gap_type": "direct", "valence_top_at": "zone-boundary point k = (0.5, 0, 0.5)", "conduction_bottom_at": "zone-boundary point k = (0.5, 0, 0.5)", "least_direct_gap_eV": 0.34, "band_gap_with_spin_orbit_eV": 0.18, "least_direct_gap_with_spin_orbit_eV": 0.18}, "measured": ["The measured band gap is about 0.18 eV, at 300 K, for the crystal whose published structure has space group Fm-3m (quoted by Nan et al., ACS Applied Materials & Interfaces, 2023).", "A measured gap includes the effects of vibrations and of spin–orbit coupling, which usually narrow it, and an optical one is lower again by the exciton's binding. Where the gap is indirect, a value that isn't said to be direct or indirect may be the lowest direct gap.", "Measured on SnTe (NaCl type, Fm-3m): band gap 0.18 eV (300 K).", "Measured on SnTe (NaCl type, Fm-3m): band gap 0.18 eV (at L).", "Measured on SnTe (rock salt, Fm-3m): band gap 0.18 eV.", "Measured on SnTe (NaCl type, Fm-3m): band gap 0.3 eV.", "Measured on SnTe (phase not stated): band gap 0.3 eV (4.2 K, direct, band order inverted at L)."], "ground_state": {"method": "r²SCAN+rVV10", "program": "dft", "energy_above_hull_meV_per_atom": 0, "band_gap_eV": 0.24, "band_gap_with_spin_orbit_eV": 0.08, "magnetic_order": "none"}, "notes_on_the_results": {"notes": ["In so narrow a gap the coupling may have inverted the bands, which this calculation doesn't check."], "on_the_method": {"known_error": "In our tests on 27 semiconductors to which it gave under 1 eV, HSE06 missed the measured gap by 0.2 eV on average."}}, "run_times": {"this_property": ["HSE06 single point with band energies, 4 runs (2 atoms, 6×6×6 k-mesh, bands at 5 k-points): 9 to 14 s each on 16 vCPUs (AMD EPYC), summing to 47 s.", "HSE06+SOC single point with band energies, 5 runs (2 atoms, 6×6×6 k-mesh): from 51 s (bands at 1 k-point) to 73 s (bands at 14 k-points) on 16 vCPUs (AMD EPYC), summing to 5.3 min.", "Together these used 97 vCPU-minutes."]}}